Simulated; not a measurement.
{"formula": "Na2PtS3", "space_group": "C2/m", "property": "refractive index and optical absorption", "method": {"name": "r²SCAN by independent particles, moved to HSE06's gap, without excitons, local fields, phonons or spin–orbit coupling", "program": "dft", "known_error": "In our tests on 54 crystals with direct gaps over 1.2 eV, it missed the refractive index measured below the gap by 3% on average, while Abbe numbers were about a quarter too high, and absorption near the edge was often only half the measured."}, "notes": ["If p, d or f levels of Pt form a band edge, spin–orbit coupling mixes them, which can brighten a weak or forbidden transition, though not one that parity forbids.", "The onsets share the error of HSE06's gap. In our tests on nine compounds of Pd, Pt or Ir without moments, none an oxide, fluoride or chloride, HSE06 missed the measured gap by 0.3 eV on average, either way.", "Coordinates of k are in the reciprocal axes of the conventional cell.", "The remaining notes are on the crystal's structure and ground state.", "The gap in r²SCAN is typically 20 to 30% too narrow, by our tests."], "structure": {"cell": {"a": 6.408, "b": 11.11, "c": 6.815, "beta": 108.61}, "sites": [["Na", "2a", 0, 0, 0], ["Na", "2d", 0, 0.5, 0.5], ["Na", "4g", 0, 0.3441, 0], ["Pt", "4h", 0, 0.1671, 0.5], ["S", "4i", 0.1998, 0, 0.7039], ["S", "8j", 0.2456, 0.1858, 0.2955]], "relaxed_in": "r²SCAN", "starting_structure": "a calculated one from the Open Quantum Materials Database"}, "values": {"refractive_index_at_long_wavelengths": 2.75, "electronic_permittivity": 7.56, "refractive_index_at_589_nm": 3.25, "refractive_index_at_589_nm_by_polarisation": {"perpendicular to the ab plane": 2.86, "along a": 3.4, "along b": 3.45}, "birefringence_at_long_wavelengths": 0.319, "birefringence_at_589_nm": 0.585, "abbe_number": null, "onset_of_direct_absorption_at_1_per_μm_eV": 2.31, "onset_above_band_gap_eV": 0.28, "onset_of_direct_absorption_at_10_per_μm_eV": 2.37, "direct_absorption_at_589_nm_per_μm": 0, "efficiency_of_an_ideal_solar_cell_0.5_μm_thick_by_direct_absorption_percent": 13.9}, "ground_state": {"method": "r²SCAN", "program": "dft", "energy_above_hull_meV_per_atom": 0, "magnetic_order": "none"}, "notes_on_the_results": {"notes": ["Every transition is moved up by 0.79 eV, which makes the least direct gap 2.31 eV, as in HSE06. The band gap in HSE06 is 2.02 eV, and without phonons nothing is absorbed between the two.", "The transition across r²SCAN's least direct gap, at the zone-boundary point k = (0.5, 0.5, 0), is weak: its Kane energy 2|p|²/m is 0.33 eV, as a mean over polarisations. The first transition at that point whose mean Kane energy is 1 eV or more lies 1.05 eV higher. But absorption is strong just above that gap, so the transition across the least direct gap doesn't describe the edge.", "The polarisations' onsets lie close together: their spread, from where one reaches 1 per μm to where all do, is 0.04 eV.", "Up to 9 eV, the mean ε₂, smoothed by 0.1 eV, has peaks of 11 at 3.5 eV, 12 at 4.7 eV and 5.9 at 7.3 eV.", "The mean index rises by 0.2620 from 656 to 486 nm, for an Abbe number of 8.6, which doesn't count, since the crystal absorbs at or near those wavelengths.", "Sunlight (AM1.5G) offers 14.1 mA/cm² above the band gap of 2.02 eV, of which a film 500 nm thick on a mirror, with no reflection at its front, absorbs 8.8 by direct transitions. With only the radiative loss of a perfect absorber with that gap, a film's efficiency would be 13.9%."]}, "run_times": {"this_property": ["HSE06 single point with band energies (12 atoms, 80 k-points, bands at 6 k-points): 27 s on 16 vCPUs (Intel Xeon).", "r²SCAN single point with independent-particle optics (12 atoms, 80 k-points, 110 bands, k·p interpolation between the k-points): 36 s on 4 vCPUs (Intel Xeon).", "r²SCAN single point with independent-particle optics (12 atoms, 80 k-points, 1 k-point for the optics, 30 empty bands): 11 s on 4 vCPUs (Intel Xeon).", "Together these used 10 vCPU-minutes."]}}